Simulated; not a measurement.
{"series": "Adatoms on Mo(110) with Zr in a quarter of its top layer", "what_changes": "the adatom", "about": "These values are gathered from the members' own records, and the series may have further members that aren't given here. A pair of members is compared in the methods that have both. The methods disagree on it if two put it in opposite orders, each by more than any stated margin, and it's otherwise too close to tell if one is within that margin. Signs are counted likewise. A percentage is null where the mean size is within the margin. Agreement between methods doesn't show that they're right.", "quantities": [{"quantity": "barrier for hopping, in the easiest direction, in eV", "methods_and_checks": ["Plane-wave PAW in the DFT code. Sites and paths were searched on a learned potential that was corrected to each member's first method, and were converged in every semilocal one, while any hybrid's values are single points. A barrier for hopping is the highest saddle on the lowest route that was found from the adatom's lowest site to a copy of it, less that site's energy. On flat faces, mostly of metals, r²SCAN+rVV10's barriers have a median error of 26% against 87 measurements, which misses our mark of 20%. No strained, capped, alloyed or partly covered metal was among them."], "members": [{"member": "Co", "note": "Its own record lists a doubt.", "r²SCAN+rVV10": 0.989, "PBEsol": 1.202, "RPBE": 1.043}, {"member": "Cu", "r²SCAN+rVV10": 0.682, "PBEsol": 0.684, "RPBE": 0.55}, {"member": "Mo", "r²SCAN+rVV10": 1.87, "PBEsol": 1.829, "RPBE": 1.736}, {"member": "Ru", "r²SCAN+rVV10": 1.519, "PBEsol": 1.512, "RPBE": 1.385}, {"member": "W", "r²SCAN+rVV10": 2.188, "PBEsol": 2.115, "RPBE": 2.025}], "agreement": {"margin": 0.02, "all methods": {"on_each_member's_sign": {"agree": 5, "disagree": 0}, "on_each_pair's_order": {"agree": 10, "disagree": 0}}, "PBEsol against r²SCAN+rVV10": {"on_each_member's_sign": {"agree": 5, "disagree": 0}, "on_each_pair's_order": {"agree": 10, "disagree": 0}, "mean_difference": 0.0188, "mean_absolute_difference_as_percent_of_the_mean_size": 4.6, "mean_absolute_difference_in_changes_between_members_as_percent_of_their_mean_size": 15.8}, "RPBE against r²SCAN+rVV10": {"on_each_member's_sign": {"agree": 5, "disagree": 0}, "on_each_pair's_order": {"agree": 10, "disagree": 0}, "mean_difference": -0.102, "mean_absolute_difference_as_percent_of_the_mean_size": 8.5, "mean_absolute_difference_in_changes_between_members_as_percent_of_their_mean_size": 11.2}}}, {"quantity": "adsorption energy, in eV", "methods_and_checks": ["Plane-wave PAW in the DFT code. Sites and paths were searched on a learned potential that was corrected to each member's first method, and were converged in every semilocal one, while any hybrid's values are single points. An adsorption energy is from the clean slab and the free atom, and is negative where the atom binds. Against 26 measured adsorption energies of metal atoms, nearly all on metals, r²SCAN+rVV10's median error is 26% (0.53 eV; always guessing the measured median gives 15%), and it binds too strongly in 21. That misses our mark of 10%."], "members": [{"member": "Co", "note": "Its own record lists a doubt.", "r²SCAN+rVV10": -4.397, "PBEsol": -5.308, "RPBE": -4.06}, {"member": "Cu", "r²SCAN+rVV10": -3.908, "PBEsol": -3.891, "RPBE": -3.095}, {"member": "Mo", "r²SCAN+rVV10": -4.926, "PBEsol": -5.977, "RPBE": -4.78}, {"member": "Ru", "r²SCAN+rVV10": -6.309, "PBEsol": -7.29, "RPBE": -5.862}, {"member": "W", "r²SCAN+rVV10": -6.599, "PBEsol": -7.423, "RPBE": -6.19}], "agreement": {"margin": 0.02, "all methods": {"on_each_member's_sign": {"agree": 5, "disagree": 0}, "on_each_pair's_order": {"agree": 10, "disagree": 0}}, "PBEsol against r²SCAN+rVV10": {"on_each_member's_sign": {"agree": 5, "disagree": 0}, "on_each_pair's_order": {"agree": 10, "disagree": 0}, "mean_difference": -0.75, "mean_absolute_difference_as_percent_of_the_mean_size": 14.5, "mean_absolute_difference_in_changes_between_members_as_percent_of_their_mean_size": 31.4}, "RPBE against r²SCAN+rVV10": {"on_each_member's_sign": {"agree": 5, "disagree": 0}, "on_each_pair's_order": {"agree": 10, "disagree": 0}, "mean_difference": 0.43, "mean_absolute_difference_as_percent_of_the_mean_size": 8.2, "mean_absolute_difference_in_changes_between_members_as_percent_of_their_mean_size": 19.8}}}]}